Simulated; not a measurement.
{"formula": "LaGaOSe2", "space_group": "Pca2_1", "property": "piezoelectric response", "method": {"name": "r²SCAN, from the Berry phases and stresses of strained cells, the Born charges and the vibrations at Γ, at 0 K", "program": "dft", "known_error": "In our tests of r²SCAN on three crystals like wurtzite, d₃₃ was 2 to 20% from the measured one, and a soft crystal's coefficients, or those whose electrons' and atoms' parts largely cancel, can be much further off."}, "notes": ["The coefficients are the independent ones of one domain, in Voigt's notation, with x along a and y in the plane of a and b. e is for a held strain, and d for a free crystal.", "The remaining notes are on the crystal's structure and ground state.", "The gap in r²SCAN is typically 20 to 30% too narrow, by our tests."], "structure": {"cell": {"a": 6, "b": 12.294, "c": 5.978}, "sites": [["La", "4a", 0.0025, 0.0953, 0], ["Ga", "4a", 0.0787, 0.3985, 0.4099], ["O", "4a", 0.2507, 0.9986, 0.7469], ["Se", "4a", 0.0068, 0.7795, 1.0021], ["Se", "4a", 0.0279, 0.4155, 1.0062]], "relaxed_in": "r²SCAN", "starting_structure": "a calculated one from the Materials Project"}, "values": {"largest_longitudinal_e_C_per_m2": 0.12, "largest_longitudinal_d_pC_per_N": 1.7, "largest_shear_d_pC_per_N": 3.9, "size_of_hydrostatic_d_pC_per_N": 1.0, "largest_longitudinal_g_mV_m_per_N": 13.3, "largest_thickness_coupling_k2_percent": 0.1, "largest_shear_thickness_coupling_k2_percent": 0.4, "largest_clamped_film_e31f_C_per_m2": 0.17, "largest_harvesting_figure_GPa": 0.2, "e_C_per_m2": {"e15": 0.02, "e24": 0.13, "e31": 0.13, "e32": 0.09, "e33": -0.08}, "d_pC_per_N": {"d15": 0.7, "d24": 3.9, "d31": 1.0, "d32": 1.1, "d33": -1.1}, "elastic_constants_GPa": {"C11": 109, "C12": 38.0, "C13": 20.0, "C22": 80.7, "C23": 36.7, "C33": 127, "C44": 32.8, "C55": 31.1, "C66": 32.7}}, "ground_state": {"method": "r²SCAN", "program": "dft", "energy_above_hull_meV_per_atom": 0, "magnetic_order": "none"}, "notes_on_the_results": {"notes": ["The longitudinal e is largest in size along (x, y, z) = (0.00, 0.85, 0.52), at +0.12 C/m². Of that, −0.08 comes from the electrons with the atoms held, and +0.20 from the atoms' shifts, to which the vibration at 284 cm⁻¹ (61% Ga and 32% Se, by kinetic energy) gives +0.23.", "A plate's most nearly longitudinal thickness vibration has a coupling k² of up to 0.1%, with the plate's normal along (x, y, z) = (0.00, 0.89, 0.45). Along it, the static permittivity with the cell held is 14.5, and the stiffness against stretching is 89 GPa. A shear thickness vibration's k² is up to 0.4%, with the normal along b. Its motion is along (x, y, z) = (0.00, 0.00, 1.00), with an e of 0.13 C/m² in size and a stiffness at zero field of 32.8 GPa. The static permittivity along that normal is 14.0.", "In a film that its substrate holds in the plane, the transverse coefficient e₃₁,f, which is the charge on its faces for a stretch in the plane, is up to 0.17 C/m² in size, with the film's normal along (x, y, z) = (0.00, 0.88, 0.47). With that normal, e₃₁,f is −0.17 C/m² for a stretch along (x, y, z) = (0.00, −0.47, 0.88), against +0.02 for one across that. Of the −0.17, +0.19 comes from the electrons with the atoms held, and −0.36 from the atoms' shifts, to which the vibration at 284 cm⁻¹ (61% Ga and 32% Se, by kinetic energy) gives −0.33. The harvesting figure e₃₁,f²/ε is up to 0.2 GPa, with the normal along (x, y, z) = (0.00, 0.89, 0.46), where the film's relative permittivity is 14.6.", "In size, the largest longitudinal d is 1.7 pC/N, along (x, y, z) = (0.00, 0.85, 0.52). The largest voltage coefficient g of a plate with electrodes on its faces, which is d over the free crystal's permittivity, both along its normal, is 13.3 mV m/N, along (x, y, z) = (0.00, 0.86, 0.50). The largest shear coefficient of any cut is 3.9 pC/N in size, with the field along b, and the shear in a plane that contains the field. The hydrostatic coefficient, which is the polarisation that an equal pressure on all sides gives, is 1.0 pC/N in size. For a field along the polar axis, in whichever sense gives the larger result, the least of the three principal strain coefficients is −1.1 pC/N."]}, "run_times": {"this_property": ["r²SCAN DFPT Γ-point phonons, permittivity and Born charges with their ground state (20 atoms, 48 k-points, further k-points of its own for the field's response): 3.5 min on 16 vCPUs (AMD EPYC).", "r²SCAN single point with Berry-phase polarisation, 7 runs (20 atoms, 50 k-points): 1.8 to 4.3 min each on 4 vCPUs (AMD EPYC), summing to 22 min.", "Together these used 2.4 vCPU-hours."]}}